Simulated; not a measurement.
{"formula": "Ba3ZnSb2O9", "space_group": "P-3m1", "property": "Mössbauer parameters", "of": {"nucleus": "121Sb"}, "method": {"name": "r²SCAN", "program": "dft", "known_error": "In our tests its isomer shifts missed 16 measured ones by 0.5 mm/s on average, and its quadrupole couplings missed 83 measured ones of various elements, three of them Sb's, by 10% in the median."}, "notes": ["The parameters are for atoms at rest. Velocities are for the γ ray of 37.13 keV. The coupling is eQVzz, for the ground level's tabulated quadrupole moment Q of −543 mb (Stone, IAEA, INDC(NDS)-0833, 2021).", "The isomer shift is against InSb, from the density at the nucleus by a straight line that is fitted to the measured shifts of 16 sites. In our tests that line put InSb itself at +0.47 mm/s, and not at zero. How well it ranks similar crystals hasn't been tested.", "Spin–orbit coupling is left out, which can move the gradients at and beside Sb. In our tests it moved some heavy elements' by next to nothing, and Bi's in Bi₂Se₃ by over half.", "The remaining notes are on the crystal's structure and ground state.", "The gap of an oxide of Zn, Cd, In or tetravalent Sn in r²SCAN is often half the real one."], "structure": {"cell": {"a": 5.778, "c": 7.109}, "sites": [["Ba", "1a", 0, 0, 0], ["Ba", "2d", "1/3", "2/3", 0.3443], ["Zn", "1b", 0, 0, 0.5], ["Sb", "2d", "1/3", "2/3", 0.828], ["O", "3e", 0.5, 0, 0], ["O", "6i", 0.1707, 0.8293, 0.6772]], "relaxed_in": "r²SCAN", "starting_structure": "a calculated one from the Open Quantum Materials Database"}, "values": {"sites": {"Sb": {"isomer_shift_mm_per_s": 7.6, "quadrupole_coupling_mm_per_s": -2.26, "Vzz_1e21_V_per_m2": 5.15, "asymmetry": 0, "Vzz_axis": "along c"}}}, "ground_state": {"method": "r²SCAN", "program": "dft", "energy_above_hull_meV_per_atom": 0, "magnetic_order": "none"}, "notes_on_the_results": {"notes": ["By Löwdin's projections, Sb's valence shell holds 0.95 s and 1.78 p electrons, of which the p orbital along the axis of Vzz holds 0.59 electrons, and the two across it 0.60 each on average. These counts move charge from anions to cations, so they compare only between sites with like neighbours, and to about 0.03 electron. In our tests an imbalance of under 0.2 electron followed the gradient poorly. In a few test crystals an s electron was worth about −19 mm/s of shift, and a p electron +1."]}, "run_times": {"this_property": ["r²SCAN single point with electric field gradients (15 atoms, 243 k-points): 15 s on 4 vCPUs (AMD EPYC).", "r²SCAN single point (15 atoms, 243 k-points): 18 s on 4 vCPUs (AMD EPYC).", "Together these used 2.2 vCPU-minutes."]}}